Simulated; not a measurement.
{"material": "Ge/Si₀.₈₇₅Ge₀.₁₂₅ on Si₀.₂₅Ge₀.₇₅(001)", "family": "junctions of silicon, germanium and tin", "design": {"substrate": "Si0.25Ge0.75", "face": "001", "first": "Ge", "second": "Si0.875Ge0.125"}, "junction": "Ge/Si₀.₈₇₅Ge₀.₁₂₅ on Si₀.₂₅Ge₀.₇₅(001)", "substrate": "Si0.25Ge0.75", "face": "001", "method": "VASP. Each layer is strained to the substrate's lattice and relaxed in r²SCAN+rVV10. Its band edges are HSE06's, plus the shift that spin–orbit coupling gives the valence edge in r²SCAN. A superlattice of the two, relaxed in r²SCAN, lines them up. An alloy's conduction edge is the centre of its lowest unfolded valley. Its valence edge comes from the centre of its cell's three top levels, split again by the standard three-band formula, with its parents' calculated splitting under this strain and the cell's own strength of spin–orbit coupling.", "check_against_measurements": {"summary": "Against 19 measured junctions on (001), the barrier for holes missed by 0.10 eV on average, which passed narrowly. Most were measured by only one laboratory each, 17 have pure silicon as one side, and only three differ in tin, by up to 10%. The four barriers for electrons all join silicon to alloys with at most 35% germanium, so those in germanium-rich or tin alloys are unchecked, as are junctions of germanium with its tin alloys, the (110) face and the gaps.", "properties": {"barrier for holes": {"bar": "met", "least_change_taken_as_resolved": "0.2 eV"}, "barrier for electrons": {"bar": "missed, with only four measured junctions against the six needed, though those were 0.05 eV off on average", "least_change_taken_as_resolved": "0.2 eV"}}}, "limits": "The atoms are at rest and the interfaces abrupt. Each layer is taken as coherent and uniform, whether or not it could be grown so. This method's gaps are mostly too small, by up to about 0.3 eV in cubic III–V compounds, 0.5 in cubic II–VI ones and 0.9 in ZnO, so it can close a narrow gap that is really open. Against the centre of the top levels in cells of 256 atoms, in r²SCAN without spin–orbit coupling, an alloy's valence edge was mostly within 0.04 eV, but up to 0.12 too low in alloys of very unlike anions, whose highest, partly localised level lay up to 0.18 above it. The small cell also mixes the valleys, so the conduction edge can lie 0.3 eV above the cell's lowest level, and is then uncertain by about 0.1.", "definition": "A barrier is the step in energy that a carrier meets in passing from the first layer into the second, as the mean of the superlattice's two interfaces. For electrons it is the second layer's conduction edge less the first's, and for holes the first layer's valence edge less the second's.", "barriers_eV": {"HSE06": {"electrons": -0.632, "holes": 0.497}, "HSE06 with spin–orbit coupling": {"electrons": -0.632, "holes": 0.59}}, "alignment_as_calculated": "of type II, with electrons in the second layer and holes in the first, whose edges lie 0.07 eV apart (within the method's error of touching)", "first_layer": {"material": "Ge", "cell": "four atoms", "unstrained_a_by_Vegards_law_A": 5.65, "mean_strain_in_plane_percent": -0.96, "strain_along_growth_axis_percent": 0.76, "mean_tensile_stress_in_plane_GPa": -1.5, "mean_bond_lengths_A": {"Ge–Ge": 2.437}, "band_gap_eV": {"HSE06": 0.8, "HSE06 with spin–orbit coupling": 0.704}, "HSE06_valleys_above_conduction_edge_eV": {"L": [0.0, 0.0, 0.0, 0.0], "Δ": [0.13, 0.13, 0.3], "Γ": [0.17], "X": [0.34, 0.34, 0.48]}, "r2SCAN_splitting_of_top_two_valence_bands_eV": 0.078, "structure_before_relaxing": {"cell_A": [[3.957, 0.0, 0.0], [0.0, 3.957, 0.0], [0.0, 0.0, 5.701]], "symbols": ["Ge", "Ge", "Ge", "Ge"], "positions_A": [[0.0, 0.0, 0.713], [1.978, 0.0, 2.138], [1.978, 1.978, 3.563], [0.0, 1.978, 4.989]]}, "structure_after_relaxing": {"cell_A": [[3.957, 0.0, 0.0], [0.0, 3.957, 0.0], [0.0, 0.0, 5.693]], "symbols": ["Ge", "Ge", "Ge", "Ge"], "positions_A": [[0.0, -0.0, 0.712], [1.978, 0.0, 2.135], [1.978, 1.978, 3.558], [-0.0, 1.978, 4.981]]}}, "second_layer": {"material": "Si0.875Ge0.125", "cell": "one special quasirandom structure of 32 atoms", "unstrained_a_by_Vegards_law_A": 5.459, "mean_strain_in_plane_percent": 2.51, "strain_along_growth_axis_percent": -2.05, "mean_tensile_stress_in_plane_GPa": 4.3, "mean_bond_lengths_A": {"Ge–Ge": 2.453, "Si–Ge": 2.413, "Si–Si": 2.379}, "band_gap_eV": {"HSE06": 0.666, "HSE06 with spin–orbit coupling": 0.662}, "HSE06_valleys_above_conduction_edge_eV": {"Δ": [0.41, 0.42, 0.0], "X": [0.51, 0.52, 0.15], "L": [0.98, 0.97, 0.98, 0.97], "Γ": [2.25]}, "splitting_of_top_two_valence_bands_from_its_parents_under_this_strain_eV": 0.295, "small_cells_own_highest_level_above_the_valence_edge_eV": 0.001, "structure_before_relaxing": {"cell_A": [[7.914, 0.0, 0.0], [0.0, 7.914, 0.0], [0.0, 0.0, 10.667]], "symbols": ["Si", "Si", "Si", "Si", "Si", "Si", "Si", "Si", "Si", "Si", "Si", "Si", "Si", "Si", "Si", "Si", "Si", "Si", "Si", "Ge", "Si", "Ge", "Si", "Ge", "Si", "Si", "Si", "Si", "Si", "Si", "Ge", "Si"], "positions_A": [[0.0, 0.0, 0.667], [1.978, 0.0, 2.0], [1.978, 1.978, 3.333], [0.0, 1.978, 4.667], [0.0, 0.0, 6.0], [1.978, 0.0, 7.333], [1.978, 1.978, 8.667], [0.0, 1.978, 10.0], [0.0, 3.957, 0.667], [1.978, 3.957, 2.0], [1.978, 5.935, 3.333], [0.0, 5.935, 4.667], [0.0, 3.957, 6.0], [1.978, 3.957, 7.333], [1.978, 5.935, 8.667], [0.0, 5.935, 10.0], [3.957, 0.0, 0.667], [5.935, 0.0, 2.0], [5.935, 1.978, 3.333], [3.957, 1.978, 4.667], [3.957, 0.0, 6.0], [5.935, 0.0, 7.333], [5.935, 1.978, 8.667], [3.957, 1.978, 10.0], [3.957, 3.957, 0.667], [5.935, 3.957, 2.0], [5.935, 5.935, 3.333], [3.957, 5.935, 4.667], [3.957, 3.957, 6.0], [5.935, 3.957, 7.333], [5.935, 5.935, 8.667], [3.957, 5.935, 10.0]]}, "structure_after_relaxing": {"cell_A": [[7.914, 0.0, 0.0], [0.0, 7.914, 0.0], [0.0, 0.0, 10.694]], "symbols": ["Si", "Si", "Si", "Si", "Si", "Si", "Si", "Si", "Si", "Si", "Si", "Si", "Si", "Si", "Si", "Si", "Si", "Si", "Si", "Ge", "Si", "Ge", "Si", "Ge", "Si", "Si", "Si", "Si", "Si", "Si", "Ge", "Si"], "positions_A": [[0.004, -0.0, 0.667], [1.971, -0.004, 2.01], [1.954, 1.982, 3.316], [0.007, 1.981, 4.666], [0.029, -0.001, 5.984], [1.971, -0.007, 7.352], [1.954, 1.979, 8.668], [0.004, 1.983, 10.028], [0.008, 3.958, 0.673], [1.971, 3.961, 2.011], [1.974, 5.932, 3.343], [0.004, 5.932, 4.674], [0.004, 3.957, 6.005], [1.971, 3.963, 7.353], [1.974, 5.935, 8.695], [0.029, 5.932, 10.051], [3.953, -0.02, 0.693], [5.943, -0.008, 2.005], [5.96, 1.978, 3.321], [3.949, 1.982, 4.668], [3.929, -0.021, 6.011], [5.943, 0.019, 7.331], [5.96, 2.004, 8.688], [3.953, 1.983, 10.03], [3.949, 3.978, 0.7], [5.943, 3.964, 2.006], [5.94, 5.936, 3.348], [3.953, 5.932, 4.676], [3.953, 3.977, 6.032], [5.943, 3.94, 7.333], [5.939, 5.909, 8.718], [3.928, 5.932, 10.053]]}}, "superlattice_before_relaxing": {"cell_A": [[7.914, 0.0, 0.0], [0.0, 7.914, 0.0], [0.0, 0.0, 33.12]], "symbols": ["Ge", "Ge", "Ge", "Ge", "Ge", "Ge", "Ge", "Ge", "Ge", "Ge", "Ge", "Ge", "Ge", "Ge", "Ge", "Ge", "Ge", "Ge", "Ge", "Ge", "Ge", "Ge", "Ge", "Ge", "Ge", "Ge", "Ge", "Ge", "Ge", "Ge", "Ge", "Ge", "Ge", "Ge", "Ge", "Ge", "Ge", "Ge", "Ge", "Ge", "Ge", "Ge", "Ge", "Ge", "Ge", "Ge", "Ge", "Ge", "Si", "Si", "Si", "Si", "Si", "Si", "Si", "Si", "Si", "Si", "Si", "Si", "Si", "Si", "Si", "Si", "Si", "Si", "Si", "Ge", "Si", "Ge", "Si", "Ge", "Si", "Si", "Si", "Si", "Si", "Si", "Ge", "Si", "Si", "Si", "Si", "Si", "Si", "Si", "Si", "Si", "Si", "Si", "Si", "Ge", "Si", "Si", "Si", "Si"], "positions_A": [[0.0, 0.0, 0.712], [1.978, 0.0, 2.135], [1.978, 1.978, 3.558], [0.0, 1.978, 4.981], [0.0, 0.0, 6.404], [1.978, 0.0, 7.828], [1.978, 1.978, 9.251], [0.0, 1.978, 10.674], [0.0, 0.0, 12.097], [1.978, 0.0, 13.52], [1.978, 1.978, 14.944], [0.0, 1.978, 16.367], [0.0, 3.957, 0.712], [1.978, 3.957, 2.135], [1.978, 5.935, 3.558], [0.0, 5.935, 4.981], [0.0, 3.957, 6.404], [1.978, 3.957, 7.828], [1.978, 5.935, 9.251], [0.0, 5.935, 10.674], [0.0, 3.957, 12.097], [1.978, 3.957, 13.52], [1.978, 5.935, 14.944], [0.0, 5.935, 16.367], [3.957, 0.0, 0.712], [5.935, 0.0, 2.135], [5.935, 1.978, 3.558], [3.957, 1.978, 4.981], [3.957, 0.0, 6.404], [5.935, 0.0, 7.828], [5.935, 1.978, 9.251], [3.957, 1.978, 10.674], [3.957, 0.0, 12.097], [5.935, 0.0, 13.52], [5.935, 1.978, 14.944], [3.957, 1.978, 16.367], [3.957, 3.957, 0.712], [5.935, 3.957, 2.135], [5.935, 5.935, 3.558], [3.957, 5.935, 4.981], [3.957, 3.957, 6.404], [5.935, 3.957, 7.828], [5.935, 5.935, 9.251], [3.957, 5.935, 10.674], [3.957, 3.957, 12.097], [5.935, 3.957, 13.52], [5.935, 5.935, 14.944], [3.957, 5.935, 16.367], [0.004, 7.913, 17.745], [1.971, 7.91, 19.088], [1.954, 1.982, 20.394], [0.007, 1.981, 21.745], [0.029, 7.913, 23.062], [1.971, 7.907, 24.43], [1.954, 1.979, 25.746], [0.004, 1.983, 27.107], [0.008, 3.958, 17.751], [1.971, 3.961, 19.089], [1.974, 5.932, 20.422], [0.004, 5.932, 21.752], [0.004, 3.957, 23.083], [1.971, 3.963, 24.431], [1.974, 5.935, 25.774], [0.029, 5.932, 27.13], [3.953, 7.894, 17.772], [5.943, 7.906, 19.083], [5.96, 1.978, 20.4], [3.949, 1.982, 21.747], [3.929, 7.893, 23.089], [5.943, 0.019, 24.409], [5.96, 2.004, 25.766], [3.953, 1.983, 27.108], [3.949, 3.978, 17.778], [5.943, 3.964, 19.084], [5.94, 5.936, 20.427], [3.953, 5.932, 21.755], [3.953, 3.977, 23.11], [5.943, 3.94, 24.411], [5.939, 5.909, 25.796], [3.928, 5.932, 27.132], [0.004, 7.913, 28.44], [1.971, 7.91, 29.783], [1.954, 1.982, 31.089], [0.007, 1.981, 32.439], [0.008, 3.958, 28.446], [1.971, 3.961, 29.784], [1.974, 5.932, 31.116], [0.004, 5.932, 32.447], [3.953, 7.894, 28.466], [5.943, 7.906, 29.777], [5.96, 1.978, 31.094], [3.949, 1.982, 32.441], [3.949, 3.978, 28.472], [5.943, 3.964, 29.778], [5.94, 5.936, 31.121], [3.953, 5.932, 32.449]]}, "superlattice_after_relaxing": {"cell_A": [[7.914, 0.0, 0.0], [0.0, 7.914, 0.0], [0.0, 0.0, 33.12]], "symbols": ["Ge", "Ge", "Ge", "Ge", "Ge", "Ge", "Ge", "Ge", "Ge", "Ge", "Ge", "Ge", "Ge", "Ge", "Ge", "Ge", "Ge", "Ge", "Ge", "Ge", "Ge", "Ge", "Ge", "Ge", "Ge", "Ge", "Ge", "Ge", "Ge", "Ge", "Ge", "Ge", "Ge", "Ge", "Ge", "Ge", "Ge", "Ge", "Ge", "Ge", "Ge", "Ge", "Ge", "Ge", "Ge", "Ge", "Ge", "Ge", "Si", "Si", "Si", "Si", "Si", "Si", "Si", "Si", "Si", "Si", "Si", "Si", "Si", "Si", "Si", "Si", "Si", "Si", "Si", "Ge", "Si", "Ge", "Si", "Ge", "Si", "Si", "Si", "Si", "Si", "Si", "Ge", "Si", "Si", "Si", "Si", "Si", "Si", "Si", "Si", "Si", "Si", "Si", "Si", "Ge", "Si", "Si", "Si", "Si"], "positions_A": [[-0.001, 0.001, 0.69], [1.974, -0.003, 2.128], [1.978, 1.979, 3.549], [0.0, 1.979, 4.977], [0.0, 0.001, 6.406], [1.979, 0.0, 7.83], [1.979, 1.978, 9.256], [0.0, 1.978, 10.682], [0.001, -0.001, 12.109], [1.979, 0.001, 13.535], [1.98, 1.978, 14.963], [-0.001, 1.977, 16.393], [-0.001, 3.957, 0.689], [1.974, 3.961, 2.127], [1.975, 5.936, 3.555], [0.0, 5.935, 4.983], [0.0, 3.955, 6.406], [1.979, 3.956, 7.83], [1.979, 5.935, 9.256], [0.0, 5.935, 10.682], [0.001, 3.957, 12.109], [1.979, 3.956, 13.536], [1.981, 5.935, 14.959], [-0.001, 5.936, 16.382], [3.958, -0.025, 0.71], [5.94, -0.003, 2.129], [5.936, 1.979, 3.55], [3.957, 1.979, 4.976], [3.957, 0.0, 6.403], [5.935, 0.0, 7.83], [5.936, 1.978, 9.256], [3.957, 1.978, 10.681], [3.957, 0.0, 12.108], [5.935, 0.001, 13.534], [5.934, 1.978, 14.962], [3.958, 1.977, 16.394], [3.958, 3.983, 0.709], [5.94, 3.961, 2.128], [5.94, 5.936, 3.556], [3.957, 5.935, 4.977], [3.957, 3.956, 6.404], [5.935, 3.956, 7.83], [5.936, 5.935, 9.256], [3.957, 5.935, 10.682], [3.957, 3.956, 12.108], [5.935, 3.956, 13.535], [5.934, 5.935, 14.957], [3.958, 5.936, 16.392], [-0.001, 7.907, 17.758], [1.975, 7.908, 19.079], [1.954, 1.984, 20.381], [0.01, 1.982, 21.738], [0.03, 7.912, 23.056], [1.971, 7.907, 24.427], [1.954, 1.979, 25.742], [0.005, 1.984, 27.103], [-0.003, 3.963, 17.755], [1.975, 3.963, 19.069], [1.978, 5.93, 20.413], [0.004, 5.931, 21.743], [0.005, 3.958, 23.078], [1.971, 3.964, 24.428], [1.974, 5.935, 25.77], [0.03, 5.932, 27.127], [3.958, 7.912, 17.766], [5.939, 7.909, 19.085], [5.959, 1.978, 20.401], [3.946, 1.982, 21.742], [3.927, 7.893, 23.085], [5.943, 0.02, 24.404], [5.96, 2.004, 25.763], [3.952, 1.984, 27.106], [3.96, 3.959, 17.763], [5.939, 3.961, 19.085], [5.936, 5.935, 20.423], [3.952, 5.931, 21.751], [3.952, 3.977, 23.106], [5.943, 3.939, 24.406], [5.939, 5.909, 25.792], [3.927, 5.932, 27.13], [0.004, 7.914, 28.435], [1.97, 7.911, 29.779], [1.95, 1.977, 31.096], [-0.003, 1.978, 32.433], [0.01, 3.958, 28.444], [1.97, 3.96, 29.79], [1.971, 5.938, 31.118], [-0.001, 5.936, 32.441], [3.952, 7.894, 28.463], [5.943, 7.906, 29.77], [5.962, 1.978, 31.081], [3.959, 1.978, 32.429], [3.947, 3.979, 28.472], [5.944, 3.966, 29.771], [5.942, 5.936, 31.112], [3.958, 5.936, 32.431]]}, "run_times": ["r²SCAN+rVV10 relaxation of a strained layer in VASP, 2 runs (4 to 32 atoms): 183 to 1,034 s each on 16 vCPUs (AMD EPYC, Intel Xeon).", "r²SCAN and HSE06 levels of a strained layer in VASP, 2 runs (4 to 32 atoms): 183 to 1,000 s each on 16 vCPUs (AMD EPYC, Intel Xeon).", "r²SCAN levels of a strained layer, without and with spin–orbit coupling, in VASP, 2 runs (4 to 32 atoms): 90 to 281 s each on 16 vCPUs (AMD EPYC, Intel Xeon).", "r²SCAN relaxation of the superlattice in VASP (96 atoms): 540 s on 60 vCPUs (AMD EPYC)."]}